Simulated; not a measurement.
{"formula": "PaS3", "space_group": "P2_1/m", "property": "electric field gradients and quadrupole couplings", "method": {"name": "r²SCAN+rVV10", "program": "dft", "known_error": "In our tests on 74 crystals, 83 quadrupole couplings of various elements lay typically 10% from the measured ones, and within 25% four times in five, though small ones can be far off."}, "notes": ["The gradients are for atoms at rest. Vzz is the tensor's principal value of largest size. A coupling is the size of eQVzz/h, for the isotope's tabulated quadrupole moment Q (Stone, IAEA, INDC(NDS)-0833, 2021). A site's number counts its element's sites in the structure's order. The gradients are calculated with harder PAW data than usual, which can change the gradients at elements other than Pa by about a tenth.", "Spin–orbit coupling is left out, which can move the gradients at and beside Pa. In our tests it moved some heavy elements' by next to nothing, and Bi's in Bi₂Se₃ by over half.", "The remaining notes are on the crystal's structure and ground state.", "Few compounds of Pa have been made, so a missing competing phase is likelier than usual.", "The gap in r²SCAN+rVV10 is typically 20 to 30% too narrow, by our tests."], "caution": "Some of these results are doubtful; see the notes after them.", "values": {"sites": {"Pa1": {"Vzz_1e21_V_per_m2": 26.8, "asymmetry": 0.89, "Vzz_axis": "at 67° to its shortest bond (to S)"}, "Pa2": {"Vzz_1e21_V_per_m2": -27.9, "asymmetry": 0.46, "Vzz_axis": "along b"}, "S1": {"Vzz_1e21_V_per_m2": 0.96, "asymmetry": 0.63, "isotope": "33S", "quadrupole_coupling_size_MHz": 1.62, "highest_NQR_line_MHz": 0.862}, "S2": {"Vzz_1e21_V_per_m2": 2.63, "asymmetry": 0.46, "isotope": "33S", "quadrupole_coupling_size_MHz": 4.41, "highest_NQR_line_MHz": 2.28}, "S3": {"Vzz_1e21_V_per_m2": 19.0, "asymmetry": 0.06, "isotope": "33S", "quadrupole_coupling_size_MHz": 31.9, "highest_NQR_line_MHz": 16.0}, "S4": {"Vzz_1e21_V_per_m2": 22.7, "asymmetry": 0.01, "isotope": "33S", "quadrupole_coupling_size_MHz": 38.1, "highest_NQR_line_MHz": 19.0}, "S5": {"Vzz_1e21_V_per_m2": 0.76, "asymmetry": 0.19, "isotope": "33S", "quadrupole_coupling_size_MHz": 1.27, "highest_NQR_line_MHz": 0.641}, "S6": {"Vzz_1e21_V_per_m2": 3.48, "asymmetry": 0.9, "isotope": "33S", "quadrupole_coupling_size_MHz": 5.84, "highest_NQR_line_MHz": 3.29}}}, "structure": {"cell": {"a": 9.519, "b": 3.891, "c": 10.166, "beta": 104.17}, "sites": [["Pa", "2e", 0.0596, 0.25, 0.3197], ["Pa", "2e", 0.3699, 0.25, 0.8159], ["S", "2e", 0.113, 0.25, 0.6054], ["S", "2e", 0.4291, 0.25, 0.1025], ["S", "2e", 0.5973, 0.25, 0.3771], ["S", "2e", 0.7258, 0.25, 0.5806], ["S", "2e", 0.7975, 0.25, 0.1242], ["S", "2e", 0.9011, 0.25, 0.839]], "relaxed_in": "r²SCAN+rVV10", "starting_structure": "a guess, made by putting other elements into another crystal's structure, and relaxing or resizing it with learned potentials"}, "ground_state": {"method": "r²SCAN+rVV10", "program": "dft", "energy_above_hull_meV_per_atom": 0, "magnetic_order": "none"}, "notes_on_the_results": {"notes": ["Where the asymmetry is near 1, Vzz's sign and axis say little."]}, "run_times": {"this_property": ["r²SCAN+rVV10 single point with electric field gradients (16 atoms, 100 k-points, 800 eV cutoff): 2.1 min on 16 vCPUs (Intel Xeon)."]}}